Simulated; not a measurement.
{"material": "amorphous Al₀.₈Zr₀.₂O₁.₆ on Ge₇Sn", "family": "amorphous insulators on silicon, germanium and other cubic channels", "design": {"channel": "Ge7Sn", "host": "Al", "guest": "Zr", "share": 0.2, "nitrogen": 0}, "what": "one periodic stack of amorphous Al₀.₈Zr₀.₂O₁.₆ and Ge₇Sn(001), with two interfaces", "formula": "Al48Sn12Zr12Ge76O112", "method": "A stack is periodic, with two abrupt interfaces on Ge₇Sn(001), and has no native oxide, interlayer, hydrogen or fixed charge. The insulator has just enough extra anions to take the electrons of the faces' cut bonds. The channel is an unstrained, ordered cell of eight atoms, and not a random alloy. The insulator was melted and quenched between the faces by the learned potential PET-MAD, with every mass set to 25 u, under restraints that keep the channel whole, its back bonds free of anions, the anions apart and the film unpolarised. Then r²SCAN relaxed it for up to about eight steps at one k-point, with the channel's inner planes held, and lined up the two sides by the potentials at their atoms. The insulator's edges are medians over 6 cells of the glass alone, which PET-MAD quenched and r²SCAN relaxed. They are from PBE0 with 1/ε∞ of exact exchange, in one snapshot of PET-MAD's zero-point and 300 K vibrations. The channel's edges are HSE06's at r²SCAN's lattice, with the valence edge raised as spin–orbit coupling raises r²SCAN's. The code is our DFT code, but for the channel's lattice and spin–orbit shift and the glass's ε∞, which are VASP's.", "check_against_measurements": {"summary": "This method failed its check, against internal photoemission from one group on 12 channels and photoemission from seven groups on silicon. Between channels, a change in the insulator's conduction edge over the channel's valence edge was 0.68 eV off (root mean square), where 0.5 was allowed and predicting no change gives 0.70. A change of insulator was 0.69 eV off for electrons, against 0.64, and 0.87 for holes, against 0.92. Without silica, both were about twice as far off as predicting no change. Against internal photoemission, the conduction edges of insulators other than silica lay 0.5 eV too low on silicon, on average, and 0.5 eV too high on germanium. Barriers for holes were 0.7 eV too high on average, and Al₂O₃'s and HfO₂'s on silicon 0.9 to 2.3 eV too high. Nine of the alloy channels weren't compared, SiGe among them. The channel's gap, which the barrier for electrons subtracts, is unchecked, as are the density, the permittivity and the bonds.", "properties": {}}, "caveats": ["The potential feels no long-range field, and it sets where the ions near the interface end up, and so the interface's dipole. Melting eight pairs again in r²SCAN moved their mean barriers by up to 0.7 eV, and the standard errors leave that out.", "A stack has a gap if r²SCAN gives it over 0.3 eV at its one k-point. The others are averaged in, and the mean is unsound if they are the majority.", "By our own rule, a cell is partly crystallised if its cations' strongest Bragg peak is over half a perfect crystal's. Glassy ones have 0.15 to 0.4 of it, and some lie between.", "The hybrid's gaps of these glasses can miss those of real films by about 2 eV either way. Silica's is 9.9 eV against a measured 8.9 (Afanas'ev and Stesmans, 2000)."], "caution": "Some of these results are doubtful; see the notes after them.", "against_photoemission": "This very pair wasn't compared. In the check's Al₂O₃ on Ge₇Sn, the insulator's conduction edge over the channel's valence edge is within 0.1 eV of one group's measured value, and the barrier for holes is 0.97 eV above what follows from that group's gap of the insulator. This design may miss by another amount.", "this_stack": {"electron_barrier_ev": 2.964, "hole_barrier_ev": 3.939, "r2scan_gap_at_one_k_point_ev": 0.589}, "mean_of_all_stacks": {"electron_barrier_ev": 3.314, "hole_barrier_ev": 3.587, "percent_with_a_gap": 80.0}, "partly_crystallised": false, "strongest_bragg_peak_of_the_cations": 0.164, "mean_atom_of_the_channel_faces": {"bonds_to_insulator_anions": 2.25, "bonds_to_insulator_cations": 0.188, "bonds_along_the_face": 0.0, "share_with_under_four_bonds": 0.125}, "largest_force_left_ev_angstrom": 0.19, "quench_ps": 14.7, "structure_from_learned_potential": {"lattice_angstrom": [[11.592, 0.0, 0.0], [0.0, 11.592, 0.0], [0.0, 0.0, 31.996]], "sites_fractional": [["Ge", 0.9846, 0.9659, 0.4446], ["Ge", 0.2254, 0.2855, 0.4515], ["Ge", 0.021, 0.3921, 0.5053], ["Ge", 0.3033, 0.7985, 0.4594], ["Ge", 0.5411, 0.0192, 0.4546], ["Ge", 0.7689, 0.2989, 0.4519], ["Ge", 0.4695, 0.454, 0.462], ["Ge", 0.79, 0.7498, 0.4642], ["Ge", 0.1062, 0.4074, 0.4032], ["Sn", 0.3666, 0.1273, 0.4147], ["Ge", 0.138, 0.8633, 0.4074], ["Sn", 0.3831, 0.6228, 0.4152], ["Ge", 0.6175, 0.3803, 0.4078], ["Sn", 0.8695, 0.1334, 0.4085], ["Ge", 0.6461, 0.8721, 0.4113], ["Sn", 0.9165, 0.5641, 0.4212], ["Ge", 0.0061, 0.257, 0.3617], ["Ge", 0.2484, 0.9984, 0.363], ["Ge", 0.0002, 0.7389, 0.3659], ["Ge", 0.2525, 0.5056, 0.3619], ["Ge", 0.4985, 0.2501, 0.3639], ["Ge", 0.7483, 0.9984, 0.3614], ["Ge", 0.51, 0.755, 0.3661], ["Ge", 0.7502, 0.5024, 0.3652], ["Ge", 0.125, 0.125, 0.3185], ["Ge", 0.375, 0.375, 0.3185], ["Ge", 0.125, 0.625, 0.3185], ["Ge", 0.375, 0.875, 0.3185], ["Ge", 0.625, 0.125, 0.3185], ["Ge", 0.875, 0.375, 0.3185], ["Ge", 0.625, 0.625, 0.3185], ["Ge", 0.875, 0.875, 0.3185], ["Ge", 0.0041, 0.9959, 0.2747], ["Ge", 0.2459, 0.2541, 0.2747], ["Ge", 0.0041, 0.4959, 0.2747], ["Ge", 0.2459, 0.7541, 0.2747], ["Ge", 0.5041, 0.9959, 0.2747], ["Ge", 0.7459, 0.2541, 0.2747], ["Ge", 0.5041, 0.4959, 0.2747], ["Ge", 0.7459, 0.7541, 0.2747], ["Ge", 0.125, 0.375, 0.2279], ["Sn", 0.375, 0.125, 0.2279], ["Ge", 0.125, 0.875, 0.2279], ["Sn", 0.375, 0.625, 0.2279], ["Ge", 0.625, 0.375, 0.2279], ["Sn", 0.875, 0.125, 0.2279], ["Ge", 0.625, 0.875, 0.2279], ["Sn", 0.875, 0.625, 0.2279], ["Ge", 0.0041, 0.2541, 0.1811], ["Ge", 0.2459, 0.9959, 0.1811], ["Ge", 0.0041, 0.7541, 0.1811], ["Ge", 0.2459, 0.4959, 0.1811], ["Ge", 0.5041, 0.2541, 0.1811], ["Ge", 0.7459, 0.9959, 0.1811], ["Ge", 0.5041, 0.7541, 0.1811], ["Ge", 0.7459, 0.4959, 0.1811], ["Ge", 0.125, 0.125, 0.1374], ["Ge", 0.375, 0.375, 0.1374], ["Ge", 0.125, 0.625, 0.1374], ["Ge", 0.375, 0.875, 0.1374], ["Ge", 0.625, 0.125, 0.1374], ["Ge", 0.875, 0.375, 0.1374], ["Ge", 0.625, 0.625, 0.1374], ["Ge", 0.875, 0.875, 0.1374], ["Ge", 0.0023, 0.0011, 0.0908], ["Ge", 0.246, 0.2525, 0.0926], ["Ge", 0.0069, 0.4928, 0.0891], ["Ge", 0.2423, 0.7573, 0.0931], ["Ge", 0.4986, 0.0014, 0.0948], ["Ge", 0.748, 0.2555, 0.0903], ["Ge", 0.4983, 0.4987, 0.0914], ["Ge", 0.7556, 0.7456, 0.0946], ["Ge", 0.135, 0.3664, 0.0414], ["Sn", 0.3721, 0.1255, 0.0432], ["Ge", 0.1399, 0.8917, 0.0466], ["Sn", 0.3656, 0.6269, 0.044], ["Ge", 0.6213, 0.3782, 0.0443], ["Sn", 0.8817, 0.1355, 0.0386], ["Ge", 0.6309, 0.8771, 0.0575], ["Sn", 0.8797, 0.6261, 0.0412], ["Ge", 0.0402, 0.2305, 0.9876], ["Ge", 0.3051, 0.973, 0.9834], ["Ge", 0.0094, 0.7773, 0.0015], ["Ge", 0.2744, 0.4726, 0.9937], ["Ge", 0.5243, 0.2401, 0.9945], ["Ge", 0.7209, 0.002, 0.0042], ["Ge", 0.5175, 0.7619, 0.0094], ["Ge", 0.7467, 0.4912, 0.9937], ["O", 0.4239, 0.4776, 0.8923], ["O", 0.4656, 0.4195, 0.7058], ["O", 0.5395, 0.2718, 0.9379], ["Al", 0.564, 0.8788, 0.6144], ["O", 0.6788, 0.4156, 0.6637], ["O", 0.5307, 0.0019, 0.7459], ["Al", 0.0068, 0.462, 0.7427], ["O", 0.2672, 0.2805, 0.9197], ["Al", 0.1588, 0.8867, 0.6772], ["O", 0.2604, 0.4445, 0.7467], ["O", 0.5302, 0.443, 0.6024], ["O", 0.6375, 0.6259, 0.6032], ["O", 0.6498, 0.1802, 0.837], ["Zr", 0.8019, 0.6266, 0.8573], ["Al", 0.5121, 0.9167, 0.8647], ["Al", 0.697, 0.7645, 0.7059], ["O", 0.4224, 0.3864, 0.8139], ["O", 0.4395, 0.1352, 0.7948], ["Al", 0.1704, 0.8317, 0.5442], ["O", 0.3654, 0.144, 0.6148], ["O", 0.4315, 0.2124, 0.8765], ["Al", 0.5349, 0.9801, 0.9458], ["Al", 0.6763, 0.7395, 0.5664], ["O", 0.5471, 0.8297, 0.9075], ["Al", 0.0224, 0.7112, 0.7844], ["Zr", 0.8436, 0.3621, 0.9243], ["O", 0.045, 0.7691, 0.5272], ["O", 0.0561, 0.432, 0.7944], ["Al", 0.9618, 0.6539, 0.6825], ["O", 0.4442, 0.8844, 0.9811], ["O", 0.3411, 0.5964, 0.6091], ["Al", 0.3892, 0.1563, 0.6717], ["O", 0.7983, 0.7652, 0.9022], ["O", 0.8814, 0.5163, 0.6777], ["O", 0.3252, 0.3782, 0.5698], ["Al", 0.9615, 0.3745, 0.8327], ["O", 0.9492, 0.0916, 0.7202], ["O", 0.8916, 0.8691, 0.4759], ["O", 0.1665, 0.9612, 0.7255], ["O", 0.583, 0.9569, 0.818], ["Al", 0.5285, 0.5562, 0.7229], ["O", 0.1898, 0.0719, 0.7919], ["O", 0.8791, 0.4619, 0.8688], ["Al", 0.5906, 0.0977, 0.7957], ["O", 0.7052, 0.1464, 0.7574], ["O", 0.7587, 0.1052, 0.6592], ["Al", 0.4889, 0.5844, 0.6249], ["O", 0.6054, 0.8728, 0.6724], ["O", 0.3706, 0.9897, 0.5618], ["O", 0.951, 0.2423, 0.6423], ["O", 0.0207, 0.3349, 0.9434], ["O", 0.7316, 0.1639, 0.5607], ["Zr", 0.3082, 0.7698, 0.83], ["O", 0.5414, 0.8087, 0.5577], ["O", 0.7506, 0.5093, 0.9368], ["Al", 0.8044, 0.8674, 0.7866], ["Al", 0.5971, 0.1879, 0.8901], ["O", 0.5415, 0.1848, 0.6835], ["O", 0.3608, 0.9175, 0.8555], ["O", 0.2247, 0.4957, 0.9418], ["Zr", 0.8414, 0.1196, 0.8512], ["O", 0.1628, 0.7399, 0.8004], ["O", 0.7191, 0.8576, 0.6], ["O", 0.3288, 0.2013, 0.7236], ["Al", 0.4435, 0.8938, 0.527], ["Zr", 0.7708, 0.0287, 0.5977], ["O", 0.5149, 0.4667, 0.5141], ["O", 0.9958, 0.102, 0.8179], ["O", 0.3177, 0.3014, 0.6585], ["Al", 0.4708, 0.3785, 0.5557], ["O", 0.1323, 0.57, 0.5578], ["O", 0.9445, 0.2688, 0.5373], ["O", 0.0981, 0.7028, 0.9656], ["O", 0.8659, 0.4009, 0.7458], ["O", 0.0589, 0.0482, 0.4816], ["O", 0.8987, 0.9937, 0.5512], ["O", 0.0312, 0.8026, 0.6746], ["Al", 0.0556, 0.674, 0.5864], ["O", 0.6198, 0.6963, 0.9751], ["Al", 0.3126, 0.1391, 0.9037], ["Al", 0.9156, 0.1156, 0.6677], ["O", 0.8263, 0.7457, 0.6747], ["O", 0.7552, 0.2276, 0.9026], ["Zr", 0.004, 0.407, 0.647], ["Al", 0.2421, 0.0387, 0.5932], ["O", 0.1479, 0.9767, 0.5539], ["O", 0.2401, 0.2692, 0.8233], ["O", 0.1738, 0.1758, 0.5796], ["O", 0.7479, 0.8971, 0.7355], ["O", 0.6357, 0.1453, 0.4614], ["O", 0.2541, 0.7083, 0.8925], ["Al", 0.7641, 0.471, 0.7091], ["Zr", 0.6623, 0.042, 0.7072], ["O", 0.2978, 0.801, 0.5167], ["O", 0.0353, 0.5991, 0.6355], ["O", 0.3989, 0.3867, 0.9798], ["O", 0.1814, 0.7703, 0.5946], ["Al", 0.391, 0.2462, 0.8251], ["O", 0.4311, 0.8138, 0.6281], ["O", 0.2064, 0.918, 0.9454], ["O", 0.6831, 0.6012, 0.719], ["Al", 0.2347, 0.4976, 0.585], ["O", 0.3836, 0.0572, 0.9425], ["Zr", 0.4317, 0.8328, 0.6961], ["Al", 0.1582, 0.782, 0.9251], ["Al", 0.1304, 0.1621, 0.8351], ["O", 0.7907, 0.4154, 0.5836], ["O", 0.1819, 0.0868, 0.8811], ["O", 0.9303, 0.7715, 0.5914], ["Al", 0.7726, 0.289, 0.7674], ["O", 0.7775, 0.7504, 0.5248], ["Al", 0.6007, 0.6739, 0.7974], ["Al", 0.5119, 0.8743, 0.7797], ["O", 0.3391, 0.5865, 0.8338], ["O", 0.1041, 0.113, 0.9613], ["O", 0.0032, 0.62, 0.738], ["O", 0.6904, 0.9227, 0.9567], ["O", 0.483, 0.6382, 0.6778], ["O", 0.0485, 0.8619, 0.8996], ["Al", 0.6272, 0.1702, 0.5163], ["O", 0.6294, 0.5738, 0.8428], ["O", 0.7145, 0.3039, 0.505], ["O", 0.3466, 0.364, 0.472], ["Al", 0.1385, 0.3589, 0.9058], ["Zr", 0.3239, 0.0454, 0.7525], ["Al", 0.9129, 0.8365, 0.6413], ["Al", 0.2843, 0.5564, 0.8919], ["O", 0.4931, 0.7646, 0.8209], ["Al", 0.8021, 0.2993, 0.551], ["O", 0.188, 0.9841, 0.6387], ["Al", 0.9034, 0.8788, 0.9172], ["O", 0.8032, 0.9812, 0.8219], ["O", 0.3647, 0.866, 0.7624], ["O", 0.8887, 0.3999, 0.4614], ["O", 0.3822, 0.0014, 0.6882], ["O", 0.916, 0.9868, 0.6358], ["O", 0.7376, 0.7392, 0.8053], ["Al", 0.2578, 0.2803, 0.6077], ["Zr", 0.0499, 0.1165, 0.5368], ["O", 0.9159, 0.8691, 0.9721], ["Al", 0.6685, 0.783, 0.9339], ["O", 0.5944, 0.09, 0.986], ["O", 0.5103, 0.2282, 0.5486], ["Zr", 0.2411, 0.4439, 0.8066], ["O", 0.5805, 0.0279, 0.6036], ["O", 0.1289, 0.2636, 0.4952], ["Al", 0.5822, 0.3274, 0.6941], ["Al", 0.4816, 0.5132, 0.8347], ["O", 0.5694, 0.0399, 0.8966], ["Al", 0.2984, 0.7381, 0.6256], ["O", 0.8218, 0.3524, 0.9867], ["O", 0.9556, 0.85, 0.7749], ["O", 0.5658, 0.7681, 0.7433], ["O", 0.1535, 0.3957, 0.6146], ["Zr", 0.0359, 0.0083, 0.7632], ["Al", 0.9138, 0.8391, 0.5381], ["Al", 0.0857, 0.0152, 0.9175], ["O", 0.8513, 0.2785, 0.8145], ["O", 0.4338, 0.8835, 0.47], ["O", 0.5491, 0.0205, 0.5143], ["O", 0.1736, 0.4687, 0.8689], ["O", 0.9225, 0.031, 0.9029], ["Al", 0.4087, 0.3541, 0.9246], ["O", 0.9383, 0.6551, 0.8259], ["O", 0.5116, 0.5645, 0.7771], ["Al", 0.6809, 0.472, 0.6123], ["O", 0.2688, 0.7754, 0.6784], ["Al", 0.3223, 0.3544, 0.71], ["Al", 0.4691, 0.1002, 0.577], ["O", 0.0441, 0.2802, 0.8657], ["O", 0.6651, 0.363, 0.7386], ["O", 0.0758, 0.3967, 0.7008]]}, "structure_after_r2scan": {"lattice_angstrom": [[11.592, 0.0, 0.0], [0.0, 11.592, 0.0], [0.0, 0.0, 31.996]], "sites_fractional": [["Ge", 0.982, 0.9639, 0.4445], ["Ge", 0.2208, 0.2834, 0.4523], ["Ge", 0.0164, 0.3872, 0.5062], ["Ge", 0.2951, 0.7939, 0.4595], ["Ge", 0.5309, 0.0179, 0.455], ["Ge", 0.7638, 0.2964, 0.4511], ["Ge", 0.4645, 0.4496, 0.4617], ["Ge", 0.7897, 0.749, 0.4641], ["Ge", 0.105, 0.4034, 0.4032], ["Sn", 0.3605, 0.1266, 0.4136], ["Ge", 0.134, 0.8621, 0.4076], ["Sn", 0.3803, 0.6207, 0.4162], ["Ge", 0.6128, 0.3769, 0.4078], ["Sn", 0.8683, 0.1306, 0.4092], ["Ge", 0.6401, 0.8725, 0.4114], ["Sn", 0.9115, 0.5578, 0.4204], ["Ge", 0.0047, 0.2546, 0.3616], ["Ge", 0.245, 0.9953, 0.3625], ["Ge", 0.9962, 0.7356, 0.3666], ["Ge", 0.2507, 0.5029, 0.3618], ["Ge", 0.4963, 0.2482, 0.3633], ["Ge", 0.7467, 0.9965, 0.3617], ["Ge", 0.5081, 0.753, 0.3658], ["Ge", 0.746, 0.4995, 0.3647], ["Ge", 0.125, 0.125, 0.3185], ["Ge", 0.375, 0.375, 0.3185], ["Ge", 0.125, 0.625, 0.3185], ["Ge", 0.375, 0.875, 0.3185], ["Ge", 0.625, 0.125, 0.3185], ["Ge", 0.875, 0.375, 0.3185], ["Ge", 0.625, 0.625, 0.3185], ["Ge", 0.875, 0.875, 0.3185], ["Ge", 0.0041, 0.9959, 0.2747], ["Ge", 0.2459, 0.2541, 0.2747], ["Ge", 0.0041, 0.4959, 0.2747], ["Ge", 0.2459, 0.7541, 0.2747], ["Ge", 0.5041, 0.9959, 0.2747], ["Ge", 0.7459, 0.2541, 0.2747], ["Ge", 0.5041, 0.4959, 0.2747], ["Ge", 0.7459, 0.7541, 0.2747], ["Ge", 0.125, 0.375, 0.2279], ["Sn", 0.375, 0.125, 0.2279], ["Ge", 0.125, 0.875, 0.2279], ["Sn", 0.375, 0.625, 0.2279], ["Ge", 0.625, 0.375, 0.2279], ["Sn", 0.875, 0.125, 0.2279], ["Ge", 0.625, 0.875, 0.2279], ["Sn", 0.875, 0.625, 0.2279], ["Ge", 0.0041, 0.2541, 0.1811], ["Ge", 0.2459, 0.9959, 0.1811], ["Ge", 0.0041, 0.7541, 0.1811], ["Ge", 0.2459, 0.4959, 0.1811], ["Ge", 0.5041, 0.2541, 0.1811], ["Ge", 0.7459, 0.9959, 0.1811], ["Ge", 0.5041, 0.7541, 0.1811], ["Ge", 0.7459, 0.4959, 0.1811], ["Ge", 0.125, 0.125, 0.1374], ["Ge", 0.375, 0.375, 0.1374], ["Ge", 0.125, 0.625, 0.1374], ["Ge", 0.375, 0.875, 0.1374], ["Ge", 0.625, 0.125, 0.1374], ["Ge", 0.875, 0.375, 0.1374], ["Ge", 0.625, 0.625, 0.1374], ["Ge", 0.875, 0.875, 0.1374], ["Ge", 0.0028, 0.0016, 0.0905], ["Ge", 0.245, 0.2526, 0.0927], ["Ge", 0.0048, 0.4937, 0.0893], ["Ge", 0.2412, 0.7565, 0.0935], ["Ge", 0.4974, 0.0029, 0.0955], ["Ge", 0.7478, 0.2554, 0.0904], ["Ge", 0.4993, 0.4984, 0.0926], ["Ge", 0.7539, 0.7465, 0.0949], ["Ge", 0.1324, 0.367, 0.0416], ["Sn", 0.3721, 0.1272, 0.0435], ["Ge", 0.1368, 0.8869, 0.0463], ["Sn", 0.3679, 0.6277, 0.045], ["Ge", 0.6208, 0.3803, 0.0456], ["Sn", 0.8768, 0.1324, 0.0374], ["Ge", 0.6278, 0.8774, 0.0582], ["Sn", 0.8771, 0.6275, 0.0411], ["Ge", 0.0335, 0.2322, 0.9887], ["Ge", 0.2899, 0.9721, 0.9882], ["Ge", 0.0043, 0.7773, 0.0019], ["Ge", 0.2752, 0.4731, 0.9962], ["Ge", 0.5116, 0.254, 0.9971], ["Ge", 0.7127, 0.0013, 0.0045], ["Ge", 0.5137, 0.7661, 0.0098], ["Ge", 0.7464, 0.4879, 0.9961], ["O", 0.4169, 0.4731, 0.8922], ["O", 0.455, 0.4155, 0.7054], ["O", 0.5322, 0.2687, 0.9393], ["Al", 0.5542, 0.8761, 0.6143], ["O", 0.6681, 0.4151, 0.6633], ["O", 0.5209, 0.9995, 0.7477], ["Al", 0.9949, 0.4601, 0.744], ["O", 0.2551, 0.2814, 0.9216], ["Al", 0.1491, 0.8829, 0.6781], ["O", 0.25, 0.4378, 0.7481], ["O", 0.521, 0.4406, 0.6018], ["O", 0.6288, 0.6234, 0.6021], ["O", 0.6375, 0.1697, 0.8395], ["Zr", 0.7896, 0.6246, 0.858], ["Al", 0.5034, 0.9106, 0.8674], ["Al", 0.6866, 0.7622, 0.7063], ["O", 0.4119, 0.3801, 0.8147], ["O", 0.4269, 0.1294, 0.7971], ["Al", 0.1619, 0.8283, 0.5445], ["O", 0.3563, 0.1408, 0.6148], ["O", 0.4192, 0.2109, 0.8791], ["Al", 0.519, 0.9967, 0.9524], ["Al", 0.6685, 0.7385, 0.566], ["O", 0.55, 0.802, 0.8995], ["Al", 0.0117, 0.7082, 0.7855], ["Zr", 0.8317, 0.3582, 0.9254], ["O", 0.0362, 0.7657, 0.528], ["O", 0.0441, 0.4291, 0.7959], ["Al", 0.9515, 0.6512, 0.6834], ["O", 0.4347, 0.8856, 0.9814], ["O", 0.3315, 0.5931, 0.6096], ["Al", 0.3796, 0.1516, 0.672], ["O", 0.7946, 0.7617, 0.9037], ["O", 0.872, 0.5131, 0.6792], ["O", 0.3156, 0.3749, 0.5706], ["Al", 0.9463, 0.3708, 0.8331], ["O", 0.9362, 0.0889, 0.7212], ["O", 0.8874, 0.869, 0.4762], ["O", 0.1559, 0.9587, 0.726], ["O", 0.5696, 0.9497, 0.8196], ["Al", 0.5177, 0.5524, 0.7222], ["O", 0.1784, 0.0681, 0.7925], ["O", 0.8654, 0.4575, 0.8694], ["Al", 0.5782, 0.0904, 0.7971], ["O", 0.693, 0.1424, 0.759], ["O", 0.7469, 0.1027, 0.6602], ["Al", 0.4798, 0.5813, 0.6243], ["O", 0.5955, 0.8703, 0.6724], ["O", 0.3605, 0.9864, 0.5622], ["O", 0.9375, 0.2407, 0.6434], ["O", 0.012, 0.3334, 0.9433], ["O", 0.7227, 0.1617, 0.5607], ["Zr", 0.2987, 0.7636, 0.831], ["O", 0.5332, 0.8073, 0.5576], ["O", 0.7418, 0.5051, 0.9395], ["Al", 0.7931, 0.8628, 0.7874], ["Al", 0.587, 0.1811, 0.8924], ["O", 0.5318, 0.1816, 0.683], ["O", 0.3526, 0.91, 0.8566], ["O", 0.2327, 0.5057, 0.9453], ["Zr", 0.8308, 0.1141, 0.8523], ["O", 0.1522, 0.7364, 0.8009], ["O", 0.7102, 0.8554, 0.6003], ["O", 0.322, 0.1965, 0.7246], ["Al", 0.433, 0.8908, 0.527], ["Zr", 0.7603, 0.0274, 0.5982], ["O", 0.5076, 0.4644, 0.5143], ["O", 0.9846, 0.0976, 0.8181], ["O", 0.3053, 0.2953, 0.6597], ["Al", 0.4606, 0.3759, 0.5553], ["O", 0.1214, 0.565, 0.5587], ["O", 0.9367, 0.2651, 0.5368], ["O", 0.0916, 0.7017, 0.9658], ["O", 0.8534, 0.4008, 0.7479], ["O", 0.0577, 0.0401, 0.4828], ["O", 0.8892, 0.9912, 0.5521], ["O", 0.0214, 0.7995, 0.6751], ["Al", 0.046, 0.6702, 0.5869], ["O", 0.6138, 0.6982, 0.9761], ["Al", 0.2997, 0.139, 0.9071], ["Al", 0.9034, 0.1134, 0.6687], ["O", 0.8163, 0.7435, 0.6754], ["O", 0.7452, 0.2206, 0.9041], ["Zr", 0.9947, 0.4047, 0.6484], ["Al", 0.233, 0.0349, 0.5942], ["O", 0.1385, 0.9727, 0.5552], ["O", 0.2286, 0.2647, 0.8251], ["O", 0.1632, 0.1721, 0.5811], ["O", 0.7368, 0.8937, 0.7365], ["O", 0.6262, 0.1424, 0.4614], ["O", 0.2473, 0.7046, 0.893], ["Al", 0.7532, 0.4676, 0.7095], ["Zr", 0.651, 0.039, 0.7083], ["O", 0.2892, 0.7973, 0.517], ["O", 0.0247, 0.5958, 0.6363], ["O", 0.3959, 0.3806, 0.9806], ["O", 0.1724, 0.7662, 0.5949], ["Al", 0.3797, 0.2412, 0.8272], ["O", 0.4214, 0.8109, 0.628], ["O", 0.1991, 0.9176, 0.9466], ["O", 0.6727, 0.5979, 0.7198], ["Al", 0.2248, 0.4939, 0.5857], ["O", 0.3693, 0.064, 0.9474], ["Zr", 0.4222, 0.8292, 0.6964], ["Al", 0.1536, 0.7808, 0.9258], ["Al", 0.1195, 0.156, 0.8355], ["O", 0.7821, 0.4121, 0.5834], ["O", 0.1721, 0.0863, 0.8825], ["O", 0.9213, 0.7689, 0.5921], ["Al", 0.7616, 0.2847, 0.7676], ["O", 0.7703, 0.7503, 0.5243], ["Al", 0.59, 0.6662, 0.7964], ["Al", 0.4999, 0.8686, 0.7804], ["O", 0.3272, 0.5795, 0.834], ["O", 0.0963, 0.1128, 0.9626], ["O", 0.993, 0.6175, 0.739], ["O", 0.6716, 0.9232, 0.9573], ["O", 0.4748, 0.6342, 0.677], ["O", 0.044, 0.8597, 0.8998], ["Al", 0.6184, 0.1686, 0.5159], ["O", 0.6197, 0.5659, 0.8416], ["O", 0.7081, 0.3005, 0.5044], ["O", 0.3417, 0.3596, 0.4732], ["Al", 0.1241, 0.3476, 0.9041], ["Zr", 0.3135, 0.0411, 0.7533], ["Al", 0.9027, 0.8341, 0.6418], ["Al", 0.2773, 0.5527, 0.8938], ["O", 0.4772, 0.7533, 0.8177], ["Al", 0.7943, 0.2965, 0.5505], ["O", 0.1807, 0.9801, 0.6398], ["Al", 0.8992, 0.8741, 0.9172], ["O", 0.7921, 0.9747, 0.8235], ["O", 0.3543, 0.8633, 0.7609], ["O", 0.8828, 0.3981, 0.4602], ["O", 0.3752, 0.9982, 0.6887], ["O", 0.9049, 0.9847, 0.6367], ["O", 0.7258, 0.734, 0.8052], ["Al", 0.2482, 0.277, 0.6085], ["Zr", 0.0437, 0.1136, 0.5368], ["O", 0.9107, 0.8695, 0.9722], ["Al", 0.66, 0.7826, 0.9336], ["O", 0.5881, 0.095, 0.9896], ["O", 0.5014, 0.2261, 0.5485], ["Zr", 0.2293, 0.4392, 0.808], ["O", 0.5708, 0.0251, 0.6034], ["O", 0.1237, 0.257, 0.4958], ["Al", 0.5719, 0.3243, 0.6929], ["Al", 0.4711, 0.5079, 0.8348], ["O", 0.5509, 0.033, 0.9002], ["Al", 0.2891, 0.7349, 0.6259], ["O", 0.8193, 0.3488, 0.9876], ["O", 0.9446, 0.8464, 0.7758], ["O", 0.5552, 0.7654, 0.7426], ["O", 0.1438, 0.3921, 0.6154], ["Zr", 0.0246, 0.0047, 0.7638], ["Al", 0.9065, 0.8381, 0.5389], ["Al", 0.0785, 0.012, 0.9193], ["O", 0.8378, 0.273, 0.8151], ["O", 0.4239, 0.8814, 0.4701], ["O", 0.5377, 0.0194, 0.5147], ["O", 0.165, 0.4639, 0.8718], ["O", 0.9153, 0.0271, 0.9034], ["Al", 0.4006, 0.3503, 0.9243], ["O", 0.9266, 0.6515, 0.8267], ["O", 0.5006, 0.5571, 0.7762], ["Al", 0.6719, 0.4697, 0.6115], ["O", 0.2595, 0.7715, 0.6787], ["Al", 0.3132, 0.3493, 0.7111], ["Al", 0.4597, 0.0974, 0.5765], ["O", 0.0309, 0.275, 0.8651], ["O", 0.6561, 0.3564, 0.7372], ["O", 0.0636, 0.3918, 0.7025]]}, "definitions": "The barrier for holes is the channel's valence edge less the insulator's, and that for electrons is the insulator's conduction edge less the channel's. By our own rule, the glass's valence edge passes over one filled level for every 20 anions, which in oxides usually puts it 0.2 to 0.7 eV under the highest, and with nitrogen can put it further. Its conduction edge passes over up to as many empty levels that are spread over fewer than ten atoms.", "notes_on_the_results": {"caveats": ["The channel has next to no gap in this calculation, and any that the real one has would lower the barrier for electrons."]}, "run_times": ["r²SCAN and HSE06 on the channel's crystal in our DFT code (8 atoms): 55 s on 16 vCPUs (Intel Xeon).", "melt, quench and vibrations of the glass with PET-MAD, 6 runs (117 atoms): 1,742 to 2,036 s each on 4 vCPUs (AMD EPYC).", "r²SCAN relaxation of the glass in our DFT code, 6 runs (117 atoms): 76 to 155 s each on 16 vCPUs (AMD EPYC).", "levels of the glass in our DFT code, once with HSE06 and twice with dielectric-dependent PBE0, 6 runs (117 atoms): 183 to 351 s each on 16 vCPUs (AMD EPYC, Intel Xeon).", "melt and quench of the insulator on the channel with PET-MAD, 10 runs (260 atoms): 1,237 to 2,279 s each on 16 vCPUs (AMD EPYC).", "r²SCAN relaxation of the stack in our DFT code, 10 runs (260 atoms): 225 to 798 s each on 16 vCPUs (AMD EPYC, Intel Xeon)."]}